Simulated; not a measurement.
{"formula": "CuMnCl5", "space_group": "C2/c", "property": "relaxed structure and formation energy", "method": {"name": "r²SCAN+U+rVV10 (U = 3 eV on Cu and 1.7 eV on Mn)", "program": "dft", "known_error": "On oxides, oxysalts and halides of mono- and divalent Cu in our tests, each left out of the fit of its elements' energies, it missed measured formation enthalpies by 0.02 eV per atom on average. Its competing phases and elements may have used any of our builds. Put on one zero, their energies agreed within 0.13 meV per atom in nine of ten, but about one magnetic run in fifty ended in another state."}, "notes": ["A learned potential took the relaxation's first steps, and DFT finished it. No distortion of lower symmetry was looked for, except any that an order of spins or orbitals brings, so the crystal may be unstable against one.", "The hull is built from a list of measured and predicted phases of these elements, in the same method. Most of those were relaxed by a learned potential and then loosely by DFT, which in a few left the potential's cell as it was.", "The energies of the metals with a U, and of O₂, F₂ and Cl₂, each have a shift that is fitted to measured formation enthalpies.", "A label such as Cl1 counts that element's sites, in the structure's order.", "The formation energy is relative to Cu's fitted energy, Mn's fitted energy and Cl₂'s fitted energy.", "Our list of phases has no other structure of this formula, so none was compared.", "In our tests on five chlorides and bromides, the gap in r²SCAN with a U was up to 1.5 eV too narrow.", "r²SCAN+U+rVV10 can choose the wrong magnetic order, or give one to a crystal that really has none.", "Where Cu is beyond divalent, the gap and the moments can be false: r²SCAN with a U gave both to LaCuO₃, whose films are paramagnetic metals (Wang et al., arXiv:2504.07369, 2025)."], "caution": "Some of these results are doubtful; see the notes after them.", "structure": {"cell": {"a": 6.565, "b": 11.577, "c": 8.913, "beta": 110.61}, "sites": [["Cu", "4e", 0, 0.2317, 0.25], ["Mn", "4c", 0.25, 0.25, 0], ["Cl", "4e", 0, 0.8342, 0.25], ["Cl", "8f", 0.0361, 0.3591, 0.4472], ["Cl", "8f", 0.1654, 0.1013, 0.1382]], "relaxed_in": "r²SCAN+U+rVV10 (U = 3 eV on Cu and 1.7 eV on Mn)", "before_relaxation": {"source": "a calculated one from the Alexandria database", "space_group": "C2/c", "cell": {"a": 6.796, "b": 12.639, "c": 8.854, "beta": 108.88}, "sites": [["Cu", "4e", 0, 0.225, 0.25], ["Mn", "4c", 0.25, 0.25, 0], ["Cl", "4e", 0, 0.8179, 0.25], ["Cl", "8f", 0.0041, 0.3472, 0.4468], ["Cl", "8f", 0.1691, 0.1095, 0.1318]]}}, "values": {"formation_energy_eV_per_atom": -0.979, "energy_above_hull_meV_per_atom": 60, "band_gap_eV": 0.06, "gap_is_direct": false, "least_direct_gap_eV": 0.13, "density_g_per_cm3": 3.1, "volume_Å3_per_atom": 22.65, "magnetic_order": "ferrimagnetic", "kind_of_order_is_decided_in_this_method": false, "net_moment_μB_per_formula_unit": 3.0, "dimensions_of_bonding": 2, "is_polar": false, "nearest_neighbours_Å": {"Cu–Cl": 2.24, "Mn–Cl": 2.3}, "neighbours": {"Cu": "4 Cl (2 at 2.24 and 2 at 2.28 Å) [CuCl₄, with angles of 92, 97, 98 and 147°]", "Mn": "6 Cl (2 at 2.30, 2 at 2.44 and 2 at 2.46 Å) [MnCl₆ octahedron, angles 86 to 94°]", "Cl1": "2 Mn at 2.46 Å (133° apart)", "Cl2": "1 Cu at 2.24 Å and 1 Mn at 2.44 Å (Cu–Cl–Mn 86°)", "Cl3": "1 Cu at 2.28 Å and 1 Mn at 2.30 Å (Cu–Cl–Mn 89°)"}, "shortest_distances_of_other_pairs_Å": {"Cu–Mn": 3.21}, "lowest_mixture_of_other_formulas": [{"formula": "MnCl3", "space_group": "P-1", "share_of_atoms": 0.571, "formation_energy_eV_per_atom": -1.253, "structure_is_by_analogy": true}, {"formula": "CuCl2", "space_group": "C2/m", "share_of_atoms": 0.429, "formation_energy_eV_per_atom": -0.754, "structure_is_from": "the Materials Project"}], "energy_above_that_mixture_meV_per_atom": 60}, "notes_on_the_results": {"notes": ["Through its 4 Cl, Cu shares edges with 2 Mn. Through its 6 Cl, Mn shares edges with 2 Cu, and corners with 2 Mn (Mn–Cl–Mn 133°).", "The strongest bonds, judged by their lengths, form layers, and the shortest contact between those is Cl–Cl at 3.47 Å.", "The magnetic order is undecided, since the lowest states are too close to rank with confidence.", "Occupations of the d shells' natural orbitals, out of 1 for each spin, with U = 3 eV on Cu and 1.7 eV on Mn: Cu, majority 1.00 × 3, 0.99 × 2 and minority 1.00 × 3, 0.99, 0.46; Mn, majority 1.00 × 3, 0.97, 0.66 and minority 0.22, 0.16, 0.06, 0.05, 0.04.", "The electrons with a U may settle in several states, and this is the lowest that a search found in this cell.", "The band gap is indirect, from Γ to the zone-boundary point k = (0, 1, 0). Both edges of the gap belong to the majority spin. The least direct gap within one spin lies at the zone-boundary point k = (0, 1, 0). Here k is in the reciprocal axes of the conventional cell."]}, "run_times": {"relaxation_and_ground_state": ["The learned potential PET-OMat, first guess at the structure, which DFT may not use (14 atoms): 10 s on 4 vCPUs (AMD EPYC).", "r²SCAN+U+rVV10 single point, 4 runs (14 atoms, spin-polarised): from 9 s (18 k-points, light settings) to 29 s (30 k-points) on 4 vCPUs, summing to 62 s.", "r²SCAN+U+rVV10 search for the lowest filling of the orbitals, 2 runs (14 atoms, 12 k-points, spin-polarised, light settings): 20 to 41 s each on 4 vCPUs.", "r²SCAN+U+rVV10 relaxation, 4 runs (14 atoms, spin-polarised): from 27 s (180 k-points, 2 steps) to 82 s (120 k-points, 13 steps) on 16 vCPUs (AMD EPYC), summing to 3.2 min.", "r²SCAN+U+rVV10 single point, 19 runs (spin-polarised, light settings): from 11 s (14 atoms, 100 k-points) to 49 s (28 atoms, 48 k-points) on 16 vCPUs, summing to 8.9 min.", "r²SCAN+U+rVV10 relaxation (28 atoms, 160 k-points, spin-polarised, 6 steps): 3.0 min on 16 vCPUs (Intel Xeon).", "r²SCAN+U+rVV10 single point with band energies (14 atoms, 320 k-points, bands at 231 k-points, spin-polarised): 5 s on one H100 GPU.", "r²SCAN+U+rVV10 single point with band energies (14 atoms, 320 k-points, bands at 10 k-points, spin-polarised): 21 s on 16 vCPUs (AMD EPYC).", "Together these used 4.3 vCPU-hours and 5 s of an H100."]}}